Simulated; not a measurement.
{"material": "Zr(0001) on PbWO₄(101) (scheelite structure)", "family": "metal films on ceramics with which they would react", "design": {"metal": "Zr(0001)", "substrate": "PbWO4(101)"}, "interface": "Zr(0001) on PbWO₄(101) (scheelite structure)", "metal_structure": "hcp", "model": "A clean film on a clean face, at 0 K. It is strained to a common cell with at least six of its atoms to a layer, and never to a smaller one or a multiple of that, even where the two lattices match, so it usually meets the face at many different sites. The work of adhesion is the work to part them, or twice the metal's surface energy if that is less. The contact angle follows from it by the Young–Dupré equation.", "method": "r²SCAN+rVV10 with PAW at 450 eV, in the DFT code. The learned potential PET-MAD searched for the face's reconstruction and the film's placing, and DFT relaxed the lowest that it found, with the ceramic's lower half held and the film's outer layers rigid. There is no dipole correction. Each material's crystal and surface energy, and an insulator's band edges, were calculated once beforehand, and aren't among this design's timed runs.", "check_against_measurements": {"summary": "This method failed its check. On 45 pairs that would react, changes in the work of adhesion were 1.3 J/m² from those of liquid drops, mostly read at second hand, where 0.45 was allowed and predicting none gives 0.94. Under half of the large changes had the right sign. The drops' works were divided by 0.78, for temperature. A real drop lies on the products of its reaction, while this film lies on the unreacted crystal. The angle was not scored, and the height and any barrier are unchecked.", "properties": {}}, "warnings": ["There is no Hubbard U, and no spin unless the metal is a magnet, so electrons that pass to the oxide's cations are poorly described.", "There is no spin–orbit coupling, which weakens the bonds of metallic bismuth, and lowers the conduction edge of a compound of lead or bismuth."], "caution": "Some of these results are doubtful; see the notes after them.", "work_of_adhesion_J_per_m2": 2.87, "work_to_part_J_per_m2": 2.87, "work_to_part_before_sides_relax_J_per_m2": 9.75, "work_to_part_by_PET_MAD_J_per_m2": 2.42, "given_back_as_sides_relax_J_per_m2": {"film": 0.47, "ceramic": 6.41}, "contact_angle_degrees": 62, "metal_surface_energy_J_per_m2": 1.95, "ceramic_surface_energy_mean_of_both_faces_J_per_m2": 0.5, "first_layer_above_highest_ceramic_atom_angstrom": 0.82, "first_layer_to_nearest_ceramic_atom": {"Zr–Pb": {"least_angstrom": 2.96, "mean_angstrom": 3.55, "film_atoms": 8, "film_atoms_near_the_least": 4, "near_means_within_angstrom": 0.35}, "Zr–O": {"least_angstrom": 2.02, "mean_angstrom": 2.09, "film_atoms": 8, "film_atoms_near_the_least": 8, "near_means_within_angstrom": 0.35}, "Zr–W": {"least_angstrom": 2.78, "mean_angstrom": 3.52, "film_atoms": 8, "film_atoms_near_the_least": 2, "near_means_within_angstrom": 0.35}}, "in_the_top_angstrom_of_a_cell_of_the_bare_face": "3 O and 1 Pb", "area_angstrom2": 71.5, "film_principal_strains": [0.0143, -0.0265], "angle_as_laid_between_film_shortest_in_plane_bond_and_face_shortest_repeat_degrees": 31.0, "k_mesh": [5, 2, 1], "electron_barrier_with_HSE06_edges_eV": 1.12, "ceramic_HSE06_gap_on_its_mesh_eV": 4.36, "barrier_range_over_the_middle_atoms_eV": 0.98, "barrier_definition": "The bulk's HSE06 conduction edge, lined up on the electrostatic potential at the slab's middle atoms, less the slab's r²SCAN+rVV10 Fermi level. The range is the span of those atoms' line-ups. That span is between single sites of a thin, relaxed slab, and isn't the mean's error. In 173 test designs the innermost atoms alone moved the mean by at most about 0.25 eV.", "bulk_HSE06_and_r2SCAN_edges_seconds_on_16_CPUs": 376, "crystals": ["PbWO₄ is indexed in I41/a, with a = 5.452 Å, c = 11.933 Å, as DFT relaxed it. It started from the Crystallography Open Database's entry 9009813, which PET-MAD relaxed first."], "structure_relaxed_by_PET_MAD": {"cell_angstrom": [[2.092, 5.035, 0.0], [-12.115, 5.035, 0.0], [0.0, 0.0, 29.154]], "elements": ["Pb", "Pb", "O", "O", "O", "O", "O", "O", "W", "W", "O", "O", "O", "O", "W", "W", "O", "O", "O", "O", "O", "O", "Pb", "Pb", "Pb", "Pb", "O", "O", "O", "O", "O", "O", "W", "W", "O", "O", "O", "O", "W", "W", "O", "O", "O", "O", "O", "O", "Pb", "Pb", "Zr", "Zr", "Zr", "Zr", "Zr", "Zr", "Zr", "Zr", "Zr", "Zr", "Zr", "Zr", "Zr", "Zr", "Zr", "Zr", "Zr", "Zr", "Zr", "Zr", "Zr", "Zr", "Zr", "Zr", "Zr", "Zr", "Zr", "Zr", "Zr", "Zr", "Zr", "Zr"], "positions_angstrom": [[-4.394, 4.64, 5.634], [-9.405, 9.675, 5.634], [0.214, 3.898, 5.5], [-6.89, 3.898, 5.5], [-2.516, 3.131, 6.036], [-7.527, 8.166, 6.036], [-2.346, 5.927, 6.412], [-9.449, 5.927, 6.412], [-0.858, 3.158, 6.676], [-5.869, 8.193, 6.676], [-0.282, 1.444, 6.914], [-5.293, 6.478, 6.914], [-4.953, 3.486, 7.589], [-9.964, 8.52, 7.589], [-2.28, 6.827, 7.921], [-9.384, 6.827, 7.921], [-0.746, 4.036, 8.24], [-7.85, 4.036, 8.24], [-2.745, 1.899, 8.644], [-7.756, 6.934, 8.644], [-3.301, 5.908, 9.067], [-10.404, 5.908, 9.067], [1.266, 5.378, 9.182], [-5.837, 5.378, 9.182], [-2.312, 3.893, 10.52], [-9.283, 3.874, 10.244], [-4.672, 3.43, 10.658], [-10.466, 8.423, 10.599], [-0.068, 1.859, 12.33], [-5.121, 7.357, 10.596], [-0.047, 4.729, 12.409], [-7.789, 5.338, 11.481], [-5.733, 2.281, 11.586], [-11.051, 8.284, 12.26], [-2.411, 5.943, 11.91], [-9.649, 6.992, 13.023], [-2.673, 2.816, 12.723], [-7.126, 7.899, 12.435], [-3.047, 1.232, 13.359], [-7.712, 6.328, 12.966], [1.067, 3.478, 14.57], [-6.225, 2.781, 13.26], [-1.529, 1.224, 14.781], [-7.727, 7.413, 14.883], [-1.704, 4.745, 14.729], [-8.478, 5.18, 14.558], [-5.134, 5.219, 13.448], [-11.066, 4.985, 13.254], [-1.471, 9.518, 15.804], [-1.177, 6.353, 16.13], [-4.657, 10.855, 15.928], [-3.95, 7.643, 15.409], [-7.679, 12.008, 15.302], [-7.261, 9.001, 15.995], [-10.785, 13.118, 15.472], [-10.304, 10.037, 16.036], [-3.059, 6.287, 18.429], [-0.254, 8.243, 18.432], [-5.842, 7.613, 18.375], [-3.3, 9.331, 18.408], [-8.948, 8.744, 18.541], [-6.41, 10.733, 18.509], [-11.972, 10.018, 18.56], [-9.375, 11.969, 18.281], [-1.538, 9.541, 21.085], [-1.07, 6.394, 21.085], [-4.567, 10.799, 21.085], [-4.099, 7.653, 21.085], [-7.596, 12.058, 21.085], [-7.128, 8.911, 21.085], [-10.625, 13.317, 21.085], [-10.156, 10.17, 21.085], [-2.934, 6.184, 23.654], [-0.373, 8.072, 23.654], [-5.962, 7.443, 23.654], [-3.402, 9.331, 23.654], [-8.991, 8.702, 23.654], [-6.43, 10.59, 23.654], [-12.02, 9.96, 23.654], [-9.459, 11.848, 23.654]]}, "structure_relaxed_by_DFT": {"cell_angstrom": [[2.092, 5.035, 0.0], [-12.115, 5.035, 0.0], [0.0, 0.0, 29.154]], "elements": ["Pb", "Pb", "O", "O", "O", "O", "O", "O", "W", "W", "O", "O", "O", "O", "W", "W", "O", "O", "O", "O", "O", "O", "Pb", "Pb", "Pb", "Pb", "O", "O", "O", "O", "O", "O", "W", "W", "O", "O", "O", "O", "W", "W", "O", "O", "O", "O", "O", "O", "Pb", "Pb", "Zr", "Zr", "Zr", "Zr", "Zr", "Zr", "Zr", "Zr", "Zr", "Zr", "Zr", "Zr", "Zr", "Zr", "Zr", "Zr", "Zr", "Zr", "Zr", "Zr", "Zr", "Zr", "Zr", "Zr", "Zr", "Zr", "Zr", "Zr", "Zr", "Zr", "Zr", "Zr"], "positions_angstrom": [[-4.394, 4.64, 5.634], [-9.405, 9.675, 5.634], [0.214, 3.898, 5.5], [-6.89, 3.898, 5.5], [-2.516, 3.131, 6.036], [-7.527, 8.166, 6.036], [-2.346, 5.927, 6.412], [-9.449, 5.927, 6.412], [-0.858, 3.158, 6.676], [-5.869, 8.193, 6.676], [-0.282, 1.444, 6.914], [-5.293, 6.478, 6.914], [-4.953, 3.486, 7.589], [-9.964, 8.52, 7.589], [-2.28, 6.827, 7.921], [-9.384, 6.827, 7.921], [-0.746, 4.036, 8.24], [-7.85, 4.036, 8.24], [-2.745, 1.899, 8.644], [-7.756, 6.934, 8.644], [-3.301, 5.908, 9.067], [-10.404, 5.908, 9.067], [1.266, 5.378, 9.182], [-5.837, 5.378, 9.182], [-2.416, 4.003, 10.536], [-9.315, 3.835, 10.295], [-4.601, 3.405, 10.538], [-10.568, 8.43, 10.595], [-0.081, 2.031, 12.832], [-5.102, 7.543, 10.599], [-0.24, 4.75, 12.391], [-7.712, 5.242, 11.282], [-5.796, 2.543, 11.7], [-11.069, 8.451, 12.293], [-2.592, 6.051, 11.961], [-9.625, 7.293, 13.085], [-2.558, 2.787, 12.889], [-7.202, 7.685, 12.306], [-3.283, 1.241, 13.38], [-7.934, 6.155, 12.796], [1.0, 3.455, 14.644], [-6.651, 2.558, 13.377], [-1.735, 0.952, 14.721], [-7.68, 7.233, 14.798], [-1.877, 4.705, 14.64], [-8.443, 5.055, 14.475], [-5.31, 4.956, 13.348], [-10.891, 4.941, 13.064], [-1.586, 9.327, 15.721], [-1.219, 6.179, 16.163], [-4.719, 10.736, 15.968], [-4.116, 7.452, 15.386], [-7.673, 12.011, 15.244], [-7.298, 8.907, 15.855], [-10.966, 12.924, 14.662], [-10.383, 9.966, 15.94], [-3.254, 6.158, 18.336], [-0.375, 8.209, 18.35], [-5.98, 7.63, 18.312], [-3.377, 9.188, 18.317], [-9.069, 8.697, 18.41], [-6.655, 10.703, 18.35], [-12.054, 9.964, 18.544], [-9.564, 11.97, 18.176], [-1.682, 9.439, 20.988], [-1.214, 6.292, 20.988], [-4.711, 10.698, 20.988], [-4.242, 7.551, 20.988], [-7.739, 11.956, 20.988], [-7.271, 8.81, 20.988], [-10.768, 13.215, 20.988], [-10.3, 10.068, 20.988], [-3.077, 6.082, 23.557], [-0.516, 7.971, 23.557], [-6.106, 7.341, 23.557], [-3.545, 9.229, 23.557], [-9.134, 8.6, 23.557], [-6.574, 10.488, 23.557], [-12.163, 9.859, 23.557], [-9.602, 11.747, 23.557]]}, "notes_on_the_results": {"warnings": ["This interface has reacted: the film has pulled 1 O out of place, breaking each one's shortest bond to the ceramic. So these works are not those of an intact interface.", "The ceramic's top, from which the height is taken, is at its highest O, and 0.73 Å above the bare face's. Of the atoms in its outer 1 Å, 7 of 7 O have risen by 0.24 to 1.51 Å, 1 of 1 W has risen by 0.49 Å and 2 of 2 Pb have sunk by 0.59 to 0.87 Å.", "Relaxed from where they part, the two sides would give 3.25 J/m². The work to part is less, since a side lies lower when it's relaxed as it was first made.", "The ceramic itself would cleave for less than the work of adhesion, at 0.99 J/m².", "In every placing that PET-MAD tried, some atom left its layer, so this interface is not abrupt.", "By PET-MAD's energies of known phases, these two would react, by 1.25 eV an atom. This is their contact before any new phase has grown."]}, "run_times": ["search of a film's placings with PET-MAD (80 atoms): 169 s on 16 vCPUs (AMD EPYC).", "r²SCAN+rVV10 relaxation of a slab, 6 runs (32 to 80 atoms): 104 to 1,565 s each on 16 vCPUs (Intel Xeon).", "r²SCAN+rVV10 levels of a slab (80 atoms): 46 s on 16 vCPUs (AMD EPYC)."]}